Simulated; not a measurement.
{"material": "amorphous SiO₂/largely crystalline HfO₂ with an oxide layer of 50% Pb and 50% Ti", "family": "dipole layers between amorphous silica and largely crystalline hafnia", "design": {"dopant": "Ti", "codopant": "Pb", "share": 50}, "added_cations_1e14_per_cm2": {"Pb": 3.63, "Ti": 3.63}, "method": "Learned potentials made this structure. NEP89 quenched the two films, and PET-MAD relaxed them, and then, with every mass set to 25 u, melted the middle of the stack at 5000 K, held it at 3200 K for 4.5 ps, cooled it to 1400 K in 9 ps and then to 100 K, and relaxed it. r²SCAN at 500 eV (PAW, Γ point, dipole correction) then relaxed it for up to 12 steps, towards 0.12 eV/Å. Atoms tagged 0 stayed where the potentials put them, and those tagged 2 moved as one body. The undoped stacks' and crystalline oxides' values were calculated beforehand in the DFT code, with the same PAW files. A threshold shift is the vacuum step of a blank, which is the same stack with a layer of HfO₂, less this stack's.", "check_against_measurements": "This method missed its check: for six elements, differences between mean shifts were 0.32 V off, where 0.25 was allowed and predicting no change gives 0.44. That supports a large change's direction, and not its size. The other quantities are unchecked. No measured shift was compared for Pb. Measured with Ti alone, in other stacks: about +0.25 V for 1 nm of its oxide (Maeng et al., Applied Physics Letters 96, 082905, 2010).", "limits": "There is no silicon channel, gate metal or fixed charge, and the layer was put at the interface by hand. The potentials have no explicit long-range electrostatics. PET-MAD's energies favour large dipoles more than r²SCAN's do, so it probably exaggerates differences between layers. The slab's free faces can set its gap. The melt's height is fixed by an assumed volume for each oxide, which the added thickness mostly repeats.", "note": "This is one small glass. Its step scatters from glass to glass by 0.6 to 1.2 V, depending on the layer, so only the mean of many is a prediction. A state's shares are as the DFT code divides it among the atoms, and another division would give other shares.", "zero_of_the_shifts": "The blank only adds HfO₂ to HfO₂, which should shift nothing, yet its vacuum step lies 0.26 ± 0.05 V from that of the stack with no layer, for an unknown cause. So the zero of these shifts is unsure by about that much, and those from the blank were mostly more negative than the measured ones.", "threshold_shift_of_all_cells_V": {"mean": -0.456, "standard_error": 0.061, "cells": 127, "mean_from_the_stack_with_no_layer": -0.196}, "r2SCAN": {"vacuum_step_hafnia_less_silica_eV": -1.613, "slab_gap_eV": 3.534, "highest_filled_state_shares": {"O": 0.71, "Si": 0.02, "Hf": 0.0, "Pb": 0.25, "Ti": 0.03}, "lowest_empty_state_shares": {"O": 0.21, "Si": 0.02, "Hf": 0.01, "Pb": 0.05, "Ti": 0.71}, "threshold_shift_V": -0.164, "largest_force_left_eV_per_angstrom": 0.092, "dopants": {"Pb": {"effective_coordination_number": 2.87, "oxygen_bond_angstrom": 2.284, "share_of_its_oxygens_on_Si": 0.46, "share_of_its_oxygens_on_Hf": 0.54}, "Ti": {"effective_coordination_number": 4.15, "oxygen_bond_angstrom": 1.844, "share_of_its_oxygens_on_Si": 0.59, "share_of_its_oxygens_on_Hf": 0.35}}, "Si_O_Si_bridges": 40, "oxygens_on_one_Si": 16, "O_O_bonds": 0}, "structure_from_the_learned_potentials": {"cell_angstrom": [10.5, 10.5, 30.0], "elements": "O O Si O Si Si Si O O O O Si O O O O O O O Si O Si O Si O Si Si O O Si O Si O O O O O Si O O Si O Si Si O O Si O O O O Si Si O O O Si O Si O O O O O O O O Si O Si Si O O O O O Hf O O Hf Hf Hf O O Hf O O O O O Hf O O Hf Hf Hf Hf O O O O O Hf O Hf O O O Hf O O O O O O O Hf Hf Hf Hf Hf O Hf Hf O O O O O O Hf O O Hf O O O Hf O O Hf O O O O Pb O Ti Ti O O Ti Pb Ti O O O O Pb Pb O O O O", "tags": "10101110010010010110101010010010010000111011101000000100111001110110001011212111111121122221121212111121122121122222111111212111111121111221111111111111111111111111", "positions_angstrom": [[3.613, 1.056, 9.966], [4.858, 1.587, 7.749], [4.941, 6.827, 9.601], [4.294, 5.002, 6.827], [0.817, 3.223, 11.493], [3.273, 1.468, 11.493], [4.08, 2.375, 14.952], [9.667, 4.363, 6.232], [8.791, 8.791, 8.375], [3.45, 0.123, 12.404], [9.619, 6.216, 7.895], [8.195, 3.984, 6.853], [4.124, 5.74, 10.465], [8.882, 0.385, 5.28], [7.023, 5.058, 6.496], [0.016, 3.335, 12.862], [2.601, 3.229, 6.016], [4.338, 2.592, 11.865], [7.882, 2.37, 10.81], [2.325, 1.642, 6.117], [0.188, 0.556, 14.742], [7.65, 1.052, 6.126], [2.733, 2.889, 14.176], [9.894, 7.629, 8.632], [5.972, 9.047, 12.911], [5.708, 5.776, 7.084], [1.197, 8.036, 6.356], [10.012, 6.3, 12.547], [0.794, 8.129, 7.953], [0.125, 5.529, 6.801], [5.631, 7.961, 10.501], [8.999, 10.402, 8.381], [2.305, 1.253, 7.72], [2.068, 6.924, 11.777], [0.942, 1.291, 5.374], [7.701, 0.554, 7.678], [5.988, 5.991, 8.672], [3.509, 1.893, 8.626], [7.112, 10.157, 10.884], [7.853, 7.584, 11.716], [2.906, 5.564, 11.519], [0.524, 9.231, 5.503], [6.675, 8.699, 11.495], [2.892, 4.262, 17.934], [7.112, 6.503, 15.688], [8.339, 3.732, 8.449], [0.942, 6.989, 12.959], [3.242, 3.494, 8.636], [4.696, 9.592, 7.192], [5.389, 7.23, 6.423], [7.774, 2.646, 6.074], [4.857, 0.524, 6.491], [4.173, 8.086, 7.1], [8.392, 5.073, 10.778], [3.883, 7.493, 8.594], [3.593, 0.827, 5.508], [8.715, 3.614, 10.04], [2.183, 2.818, 18.339], [9.014, 6.514, 11.297], [1.544, 5.079, 7.461], [6.196, 0.616, 5.593], [9.019, 0.436, 12.474], [1.702, 1.863, 11.482], [9.931, 7.272, 10.193], [0.556, 6.672, 5.735], [9.328, 0.449, 9.847], [10.278, 3.273, 10.221], [10.387, 0.167, 5.86], [2.803, 8.039, 6.24], [2.924, 4.26, 7.231], [8.314, 0.769, 11.066], [10.269, 0.291, 7.471], [2.523, 2.791, 22.029], [7.452, 2.97, 20.141], [6.032, 4.544, 22.896], [4.208, 6.299, 15.325], [1.758, 6.291, 23.873], [5.077, 6.275, 21.136], [2.922, 1.043, 20.166], [1.581, 6.254, 20.152], [5.787, 5.191, 16.331], [3.24, 0.863, 18.097], [0.692, 8.54, 13.29], [8.418, 8.158, 21.815], [9.443, 1.042, 23.65], [7.193, 10.396, 20.288], [5.172, 1.29, 14.308], [6.031, 1.044, 22.903], [8.229, 2.792, 23.997], [3.087, 8.042, 23.834], [6.92, 6.297, 22.278], [1.536, 6.046, 14.179], [2.018, 5.619, 18.293], [1.758, 9.788, 23.876], [3.892, 8.094, 21.91], [6.921, 2.793, 22.278], [1.4, 2.759, 20.239], [8.227, 6.286, 23.993], [4.944, 6.751, 17.574], [9.904, 2.836, 19.213], [9.656, 9.78, 19.411], [0.405, 7.92, 20.488], [9.444, 4.542, 23.638], [6.813, 9.604, 16.562], [6.347, 2.917, 18.401], [3.083, 1.04, 23.824], [0.006, 2.784, 22.934], [1.851, 7.807, 16.679], [6.921, 9.794, 22.281], [8.454, 4.451, 21.924], [2.586, 6.252, 22.034], [8.226, 9.788, 24.003], [0.005, 6.29, 22.937], [0.005, 9.788, 22.946], [6.03, 8.044, 22.904], [0.718, 4.537, 24.71], [3.967, 4.47, 21.952], [4.008, 1.024, 21.959], [6.251, 10.092, 18.485], [9.098, 4.514, 19.989], [5.901, 6.451, 19.247], [4.871, 3.86, 14.905], [9.443, 8.042, 23.646], [8.995, 7.863, 19.621], [3.085, 4.544, 23.822], [2.936, 7.917, 20.116], [9.976, 6.1, 19.088], [2.464, 9.741, 21.992], [1.683, 10.198, 18.284], [4.993, 2.771, 21.412], [3.697, 8.058, 16.53], [4.938, 9.771, 21.415], [0.717, 1.042, 24.72], [8.917, 1.083, 19.884], [8.966, 7.886, 17.479], [4.338, 9.572, 17.839], [0.404, 1.042, 20.685], [1.756, 2.789, 23.871], [0.716, 8.037, 24.718], [8.472, 1.196, 21.903], [1.278, 9.757, 20.128], [7.679, 6.188, 20.366], [0.492, 4.531, 20.797], [5.164, 1.343, 18.745], [6.889, 5.003, 18.273], [7.642, 1.222, 15.691], [3.038, 4.482, 20.149], [9.99, 9.874, 13.704], [7.884, 8.151, 16.085], [3.897, 9.19, 14.918], [1.857, 4.429, 11.142], [4.647, 10.098, 13.626], [0.549, 2.767, 14.878], [3.072, 5.049, 14.647], [6.789, 3.231, 16.483], [2.52, 4.412, 16.307], [8.785, 8.927, 14.722], [3.676, 1.705, 16.343], [0.373, 6.271, 16.66], [5.708, 4.042, 12.462], [7.662, 1.201, 18.06], [3.761, 5.195, 12.849], [4.541, 4.116, 17.931], [6.807, 8.184, 19.091]]}, "structure_after_r2SCAN": {"cell_angstrom": [10.5, 10.5, 30.0], "elements": "O O Si O Si Si Si O O O O Si O O O O O O O Si O Si O Si O Si Si O O Si O Si O O O O O Si O O Si O Si Si O O Si O O O O Si Si O O O Si O Si O O O O O O O O Si O Si Si O O O O O Hf O O Hf Hf Hf O O Hf O O O O O Hf O O Hf Hf Hf Hf O O O O O Hf O Hf O O O Hf O O O O O O O Hf Hf Hf Hf Hf O Hf Hf O O O O O O Hf O O Hf O O O Hf O O Hf O O O O Pb O Ti Ti O O Ti Pb Ti O O O O Pb Pb O O O O", "tags": "10101110010010010110101010010010010000111011101000000100111001110110001011212111111121122221121212111121122121122222111111212111111121111221111111111111111111111111", "positions_angstrom": [[3.622, 1.144, 10.023], [4.858, 1.587, 7.749], [4.961, 6.871, 9.614], [4.294, 5.002, 6.827], [0.817, 3.4, 11.501], [3.258, 1.625, 11.53], [3.938, 2.638, 15.198], [9.667, 4.363, 6.232], [8.791, 8.791, 8.375], [3.43, 0.344, 12.535], [9.619, 6.216, 7.895], [8.195, 3.984, 6.853], [4.14, 5.896, 10.613], [8.882, 0.385, 5.28], [7.023, 5.058, 6.496], [-0.014, 3.502, 12.854], [2.601, 3.229, 6.016], [4.298, 2.779, 11.898], [7.92, 2.448, 10.814], [2.325, 1.642, 6.117], [0.113, 0.746, 14.78], [7.65, 1.052, 6.126], [2.638, 3.164, 14.35], [9.894, 7.629, 8.632], [5.907, 9.249, 12.894], [5.708, 5.776, 7.084], [1.197, 8.036, 6.356], [9.948, 6.405, 12.575], [0.794, 8.129, 7.953], [0.125, 5.529, 6.801], [5.651, 8.051, 10.46], [8.999, 10.402, 8.381], [2.305, 1.253, 7.72], [2.008, 7.104, 11.893], [0.942, 1.291, 5.374], [7.701, 0.554, 7.678], [5.988, 5.991, 8.672], [3.509, 1.893, 8.626], [7.085, 10.257, 10.851], [7.819, 7.707, 11.738], [2.883, 5.76, 11.638], [0.524, 9.231, 5.503], [6.631, 8.825, 11.497], [2.587, 4.593, 18.025], [6.896, 6.924, 16.15], [8.339, 3.732, 8.449], [0.829, 7.157, 13.032], [3.242, 3.494, 8.636], [4.696, 9.592, 7.192], [5.389, 7.23, 6.423], [7.774, 2.646, 6.074], [4.857, 0.524, 6.491], [4.173, 8.086, 7.1], [8.343, 5.167, 10.782], [3.883, 7.493, 8.594], [3.593, 0.827, 5.508], [8.712, 3.708, 10.045], [1.937, 3.202, 18.63], [8.961, 6.612, 11.31], [1.544, 5.079, 7.461], [6.196, 0.616, 5.593], [8.93, 0.518, 12.51], [1.697, 2.039, 11.494], [9.916, 7.309, 10.201], [0.556, 6.672, 5.735], [9.322, 0.471, 9.849], [10.294, 3.445, 10.219], [10.387, 0.167, 5.86], [2.803, 8.039, 6.24], [2.924, 4.26, 7.231], [8.305, 0.839, 11.056], [10.269, 0.291, 7.471], [2.261, 3.214, 22.406], [7.204, 3.389, 20.524], [5.762, 4.994, 23.271], [4.011, 6.567, 15.602], [1.487, 6.74, 24.247], [4.825, 6.73, 21.518], [2.677, 1.486, 20.501], [1.403, 6.653, 20.458], [5.561, 5.55, 16.681], [3.011, 1.247, 18.412], [0.492, 8.686, 13.386], [8.153, 8.602, 22.186], [9.172, 1.491, 24.025], [6.939, 10.812, 20.649], [5.035, 1.585, 14.513], [5.76, 1.493, 23.278], [7.958, 3.241, 24.372], [2.817, 8.492, 24.209], [6.65, 6.746, 22.652], [1.415, 6.278, 14.298], [1.774, 5.923, 18.568], [1.487, 10.237, 24.251], [3.628, 8.532, 22.294], [6.651, 3.242, 22.653], [1.188, 3.216, 20.575], [7.956, 6.735, 24.368], [4.67, 7.128, 17.904], [9.674, 3.279, 19.597], [9.422, 10.22, 19.823], [0.189, 8.325, 20.829], [9.174, 4.992, 24.012], [6.698, 10.048, 16.902], [6.085, 3.327, 18.794], [2.813, 1.489, 24.198], [-0.264, 3.233, 23.309], [1.761, 8.208, 16.874], [6.65, 10.243, 22.656], [8.176, 4.91, 22.302], [2.315, 6.711, 22.412], [7.956, 10.237, 24.378], [-0.265, 6.739, 23.312], [-0.266, 10.237, 23.32], [5.76, 8.493, 23.279], [0.447, 4.986, 25.085], [3.702, 4.922, 22.354], [3.737, 1.475, 22.327], [6.046, 10.513, 18.811], [8.878, 4.961, 20.381], [5.619, 6.923, 19.607], [4.703, 4.143, 15.206], [9.172, 8.492, 24.021], [8.785, 8.278, 19.975], [2.815, 4.993, 24.197], [2.753, 8.287, 20.454], [9.732, 6.508, 19.42], [2.195, 10.171, 22.355], [1.468, 10.572, 18.653], [4.732, 3.221, 21.775], [3.603, 8.445, 16.745], [4.669, 10.217, 21.791], [0.447, 1.492, 25.094], [8.676, 1.529, 20.284], [8.838, 8.36, 17.838], [4.155, 9.977, 18.083], [0.162, 1.507, 21.066], [1.486, 3.238, 24.245], [0.446, 8.486, 25.092], [8.199, 1.628, 22.283], [1.01, 10.21, 20.504], [7.415, 6.639, 20.721], [0.25, 4.98, 21.185], [4.916, 1.739, 19.082], [6.511, 5.398, 18.689], [7.489, 1.665, 16.088], [2.764, 4.926, 20.587], [9.822, 10.041, 13.85], [7.739, 8.554, 16.449], [3.966, 9.436, 15.046], [1.862, 4.617, 11.208], [4.665, 10.354, 13.731], [0.408, 2.969, 14.892], [2.941, 5.312, 14.817], [6.586, 3.637, 16.881], [2.161, 4.73, 16.448], [8.632, 9.197, 15.011], [3.467, 1.994, 16.586], [0.234, 6.714, 16.884], [5.608, 4.185, 12.681], [7.438, 1.643, 18.444], [3.678, 5.408, 13.022], [4.221, 4.459, 18.114], [6.586, 8.605, 19.365]]}, "run_times": ["melt and quench of 2 cells with the learned potential PET-MAD, 64 runs (164 atoms): 3,334 to 6,077 s each on 4 vCPUs (AMD EPYC).", "r²SCAN relaxation, 127 runs (164 atoms): 115 to 1,108 s each on 16 vCPUs (AMD EPYC, Intel Xeon).", "HSE06 single point, 4 runs (164 atoms): 477 to 693 s each on 16 vCPUs (AMD EPYC)."]}